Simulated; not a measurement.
{"material": "amorphous Hf₅₅Zr₂₉Si₁₆ oxide", "nominal_atomic_percent": {"Hf": 18.33, "O": 66.67, "Si": 5.33, "Zr": 9.67}, "how_its_cells_were_made": "The learned potential PET-MAD-S 1.6 cooled 6 melts of about 100 atoms (starting temperature 4200 to 4500 K) at 93 to 99 K/ps, with its pressure corrected to DFT's, to 45% of their starting temperature, and then to 300 K in a few ps. VASP, in r²SCAN+rVV10 without spin, then relaxed each glass's atoms and volume at 0 K. Springs kept the hot anions from pairing. So fast a quench leaves more disorder than a real glass has, and the composition may really crystallise or unmix.", "cell": "Number 5 of 6. One cell's values scatter about the glass's.", "atoms_in_the_cell": {"Hf": 18, "O": 66, "Si": 6, "Zr": 9}, "structure": {"method": "A learned potential's quench, last relaxed in r²SCAN+rVV10 by our DFT code.", "cubic_cell_side_angstrom": 10.883, "positions_angstrom": {"Hf": [[10.36, 10.36, 10.46], [4.84, 1.18, 2.81], [10.29, 2.52, 8.46], [5.23, 8.82, 0.5], [2.59, 6.88, 4.63], [3.08, 0.24, 0.16], [7.68, 3.83, 3.3], [8.09, 10.88, 2.79], [2.24, 7.96, 9.3], [10.01, 7.27, 9.77], [4.62, 3.9, 4.72], [5.42, 6.22, 2.33], [10.15, 2.33, 1.75], [7.45, 3.42, 7.08], [6.02, 6.31, 6.14], [2.04, 1.41, 5.01], [0.74, 4.56, 10.57], [8.37, 7.63, 1.81]], "O": [[2.14, 8.84, 7.54], [7.2, 9.81, 0.83], [0.52, 8.85, 9.62], [5.23, 0.01, 10.41], [7.75, 6.64, 10.0], [7.3, 7.72, 7.51], [9.79, 6.49, 2.47], [5.92, 2.74, 3.62], [8.96, 9.02, 9.02], [8.63, 1.61, 7.34], [5.88, 8.49, 9.53], [9.81, 5.47, 10.77], [8.85, 8.96, 3.22], [8.41, 3.57, 8.98], [7.33, 5.64, 1.84], [0.82, 7.73, 4.18], [5.65, 3.92, 6.43], [0.67, 3.89, 1.65], [6.29, 5.32, 4.26], [0.51, 1.95, 6.3], [1.06, 6.53, 10.17], [6.15, 1.72, 7.87], [6.25, 8.09, 2.28], [3.3, 9.06, 10.56], [9.76, 3.94, 6.76], [3.72, 0.16, 4.15], [0.57, 1.85, 3.59], [7.71, 0.74, 9.77], [6.6, 1.26, 1.45], [5.65, 6.1, 8.35], [6.3, 10.69, 3.67], [8.62, 1.9, 3.16], [9.4, 8.88, 6.41], [1.0, 3.93, 8.6], [3.11, 2.94, 6.21], [4.35, 10.14, 1.85], [3.02, 6.2, 8.53], [9.58, 8.46, 0.53], [4.01, 5.73, 5.71], [8.5, 3.45, 1.38], [10.5, 2.79, 10.53], [9.98, 6.38, 7.96], [3.34, 8.72, 5.35], [3.14, 0.31, 6.66], [1.2, 10.26, 5.35], [5.93, 7.99, 5.17], [1.16, 0.09, 0.47], [10.5, 0.65, 8.92], [7.31, 10.27, 7.4], [1.37, 5.64, 5.87], [9.5, 0.46, 1.25], [1.99, 5.32, 3.39], [9.45, 0.12, 4.54], [3.51, 1.85, 1.35], [2.78, 4.47, 0.21], [3.86, 3.7, 8.55], [9.64, 6.29, 5.3], [3.95, 7.4, 3.21], [5.97, 4.21, 10.56], [3.3, 2.59, 3.78], [4.33, 4.61, 2.67], [3.01, 1.17, 9.31], [7.78, 5.41, 6.77], [9.76, 3.92, 3.77], [4.76, 6.71, 0.46], [7.9, 3.0, 5.22]], "Si": [[2.46, 9.75, 6.29], [7.46, 0.78, 8.15], [9.44, 5.56, 6.71], [6.7, 0.33, 0.13], [6.65, 7.24, 8.95], [8.32, 9.01, 7.56]], "Zr": [[4.04, 1.84, 7.85], [7.95, 4.54, 10.69], [2.37, 4.72, 7.29], [2.63, 3.69, 2.12], [10.84, 5.64, 3.82], [10.3, 9.16, 4.74], [4.87, 9.19, 3.92], [4.39, 5.11, 9.9], [9.79, 2.12, 5.04]]}}, "density": {"method": "The volume that VASP's r²SCAN+rVV10 gave after the learned potential's quench.", "known_error": "It was 4% from the measured density (root mean square) in 45 oxide glasses and dense films.", "g_per_cm3": 6.77}, "thermal_conductivity": {"method": "Calculated by the harmonic theory of Allen and Feldman, in r²SCAN+rVV10 without spin, by our plane-wave PAW DFT code. That relaxed the cell's atoms again at its volume, to 0.003 eV/Å, and found its force constants by perturbation theory, at 500 eV and Γ. They were interpolated to 4×4×4 wavevectors, with the long-ranged forces of the Born charges. A mode's diffusivity sums its couplings to the others by the heat flux, and we gave that sum's delta function a Gaussian's standard deviation of 1.2 meV, which is four spacings of the lower half of the modes. The modes have Bose–Einstein statistics, and the structure is frozen at every temperature. Anharmonicity, the long free paths of sound waves, any electrons' heat and a film's interfaces are left out.", "known_error": "It usually reads low, and it failed its check on films. For about 55 bulk oxide glasses at room temperature, it gave a median 0.8 of the measured value, and 0.65 to 1.1 for eight in ten. About a quarter of those were measured as diffusivities, which we multiplied by our own heat capacities. For 19 oxide and nitride films the median was 0.8 too, but that range was 0.5 to 1.6, and it predicted the changes between one laboratory's films no better than assuming none. In–Zn and In–Ga–Zn oxides read 0.45 to 0.75, and no oxide of Hf or Zr could be checked. Other temperatures are nearly unchecked, and the cold values can be much lower still, as Si₃N₄'s was at 100 K.", "at_300_k_w_per_m_k": 0.793, "along_x_y_and_z_at_300_k_w_per_m_k": [0.802, 0.811, 0.768], "by_temperature_w_per_m_k": {"100 K": 0.39, "150 K": 0.541, "200 K": 0.652, "250 K": 0.734, "300 K": 0.793, "400 K": 0.869, "500 K": 0.913, "600 K": 0.939}}, "dielectric_response": {"method": "Perturbation theory in r²SCAN+rVV10 by our DFT code, on a shifted 2×2×2 mesh, with the ions' part from the harmonic modes at Γ. One soft mode can dominate that part in a cell.", "known_error": "These weren't themselves checked against measurements. In 356 oxide cells both constants were a median 2% above those of a method in VASP, whose static constant erred by about 25% against measured oxides. That one was 1.6 to 1.8 times too high for five of nine films with much La or Zr, and only 0.4 to 0.6 of the four highest measured constants, those of Nb₂O₅, SrTa₂O₆, LaLuO₃ and a bismuth borate.", "electronic_dielectric_constant": 3.93, "static_dielectric_constant": 17.1, "mean_born_charges_e": {"Hf": 4.93, "O": -2.37, "Si": 3.55, "Zr": 5.13}}, "run_times": ["r²SCAN+rVV10 relaxation, perturbation theory with a field and Allen–Feldman sums in our DFT code (99 atoms): 654 s on 16 vCPUs (AMD EPYC)."]}